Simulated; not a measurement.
{"formula": "InVO4", "space_group": "Cmcm", "property": "point defect", "of": {"defect": "Mo on V's site"}, "method": {"name": "HSE06 supercell at one k-point, with the atoms held where r²SCAN left them after a search in PBEsol, and corrected for its size", "program": "VASP 6.6.1, with our DFT code for the band gap and the permittivities, and pydefect 0.10.1 for the correction", "known_error": "Twenty donors' levels were 0.13 eV from measured ones on average, but the eight deeper than 0.1 eV were 0.3 off and the worst 1.2."}, "notes": ["Charges from +1 to −1 were calculated, in a supercell of 72 atoms whose images lie 9.6 Å apart. There, at one mean-value k-point, away from Γ, VASP relaxed seven defect structures with PBEsol, and then, with r²SCAN, the best at each charge that the defect held. A relaxation stops, often at its first step in the second functional, once it is predicted to gain under 4 meV more in the first or 8 meV in the second, and that gain is counted. One that runs out of steps may have up to 50 meV left. The size correction (after Kumagai and Oba) uses a static permittivity of 7.9 to 10.8 by axis.", "Only the nearest neighbours are listed, so longer bonds may be left out.", "In such a compound of V, HSE06's gap may be too wide as well as too narrow, and the levels' depths err with it.", "The remaining notes are on the crystal's structure and ground state.", "In our tests on thirteen oxides of pentavalent V, the gap in r²SCAN was from 13% narrower than the measured one to 30% wider, and more often wider."], "caution": "Some of these results are doubtful; see the notes after them.", "values": {"host_band_gap_eV": 4.71, "stable_charges": [1, 0], "further_charges_may_be_stable": true, "transition_levels": [{"charges": "+1/0", "above_valence_band_eV": 3.97, "below_conduction_band_eV": 0.74}]}, "structure": {"cell": {"a": 5.745, "b": 8.523, "c": 6.645}, "sites": [["In", "4a", 0, 0, 0], ["V", "4c", 0, 0.3599, 0.25], ["O", "8f", 0, 0.248, 0.0458], ["O", "8g", 0.2431, 0.9752, 0.25]], "relaxed_in": "r²SCAN", "starting_structure": "a measured one from the Crystallography Open Database"}, "ground_state": {"method": "r²SCAN", "program": "our DFT code", "energy_above_hull_meV_per_atom": 0, "magnetic_order": "none"}, "notes_on_the_results": {"notes": ["VASP then ran HSE06 on two of the defect's structures and on the perfect cell, with the atoms held. Those are the states that were stable in r²SCAN or might become so, and the hybrid hasn't tested any other charge. The valence-band top is the perfect cell's highest level, moved by r²SCAN's step from its k-point to the true top, and the gap of 4.7 eV is HSE06's by our DFT code.", "As the Fermi level rises through the gap, the defect's charge goes from +1 to 0. (+1/0) lies 3.97 eV above the valence-band top and 0.74 eV below the conduction-band bottom. No negative state was found to be stable in the gap (but no starting structure put a second electron into the first one's distortion).", "Counting from the valence-band top, the study from r²SCAN's energies, in the same gap, has (+1/0) at 3.56 eV. That study's energy at a charge of 0 isn't plain r²SCAN's, whose self-interaction tends to spread a carrier. The trapped electron's energy is taken from its orbital, as calculated in the same structure without that carrier. Not all of that study's levels are settled.", "At a charge of +1, it has 4 O at 1.72 to 1.81 Å, where V had 4 O at 1.66 to 1.77 Å. At a charge of 0, with one unpaired electron and 82% of the atoms' spin on one Mo, it has 4 O at 1.77 to 1.89 Å, where V had 4 O at 1.66 to 1.77 Å.", "With self-interaction taken out, the study in r²SCAN traps an electron 1.15 eV from the conduction-band bottom, at a charge of 0. Methods can differ by half an eV or more on such a carrier, even on one structure.", "Where Mo has a partly filled d or f shell, its levels are less sure, since its structures and spins are r²SCAN's, and a hybrid too can misplace such a shell. At a charge of −1 the extra electrons spread widely from each of the search's usual starting structures that settled in PBEsol, whose conduction band lies too low. So three distorted starting structures were relaxed again at a k-point where that band lies 0.07 eV higher. None gave a settled structure with those electrons localised in the gap. A DX centre isn't ruled out."]}, "run_times": {"this_property": ["Our DFT code, r²SCAN single point (12 atoms, 60 k-points): 9 s on 4 vCPUs (Intel Xeon Platinum 8375C).", "Our DFT code, HSE06 single point with band energies (12 atoms, 45 k-points, bands at 1 k-point): 47 s on 16 vCPUs (Intel Xeon).", "Our DFT code, r²SCAN single point with band energies (12 atoms, 180 k-points, bands at 4 k-points): 18 s on 4 vCPUs (Intel Xeon).", "Our DFT code, r²SCAN DFPT Γ-point phonons, permittivity and Born charges with their ground state (12 atoms, 60 k-points, further k-points of its own for the field's response): 28 s on 16 vCPUs (AMD EPYC).", "pydefect, finite-size charge corrections, 14 runs: 2 to 4 s each on 4 vCPUs (AMD EPYC), summing to 38 s.", "Its runs, timed or not, include those on the perfect crystal, and the semilocal search for the defect's structures."]}}